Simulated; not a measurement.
{"film": "amorphous InGaZnO₄ (cooled at 270 K/ps)", "defect": "one H in an oxygen vacancy", "method": "Plane-wave PAW DFT in VASP 6.6.1, with the potentials In_d, Ga_d_GW, Zn, O and H, at 450 eV, in a periodic amorphous cell of about 72 metal atoms, made self-consistent at the one k-point (¼, ¼, ¼). Each run begins with a rough one in PBEsol, which in a charged cell gives a BRMIX warning, as it starts from neutral atoms. Every run is a single point at a structure that r²SCAN relaxed in our DFT code, in a cell that a learned potential had quenched. A defect's structure is a minimum from a search about one site. It needn't be the lowest there, nor its charge the stable one. The cell has one defect for about 100 O, and a uniform background cancels any charge. Its O are matched to the perfect film's by the least movement, which also names any vacant site, and a distance from the defect is from the nearest of that site and its H. r²SCAN and LAK are meta-GGAs, and HSE06 is a screened hybrid. A quadrupole coupling, as NMR sees it, is C_Q = eQV_zz/h, where V_zz is the largest principal value in size of the electric field gradient at the nucleus, with the atoms at rest and no spin. η is that tensor's asymmetry, from 0 to 1, and near 1 the sign of C_Q means little. Q is 2.85783 for ²H, −25.58 for ¹⁷O, 772 for ¹¹⁵In, 107 for ⁷¹Ga and 122 for ⁶⁷Zn, in mb (Pyykkö, Mol. Phys. 116, 1328, 2018), the last good to 8%. The cores are frozen, so their polarisation is left out. The atoms described are any H, any hydroxyl's O, the nearest metal to any H on metal and, where electrons are trapped, the nearby metal or pair of metals whose spheres gain most s electrons in r²SCAN. Beside an H, those must also match the metals that hold the electrons in our DFT code. If that leaves no O or no metal, the most changed one is added, which is that within 4 Å whose 1s level the defect moves most, up or down. In, Ga and Zn count as bonded to O within 2.65, 2.35 and 2.5 Å, and to H within 2.45, 2.2 and 2.25, and H to O within 1.3.", "film's_making": "The film is modelled by 8 cubic, periodic and stoichiometric cells of 168 atoms, with no surface and no hydrogen of their own. A learned potential cooled each from a melt, at 270 K/ps from 1,900 to 700 K, at no pressure. r²SCAN relaxed the cells to zero pressure, though a cube keeps a shear stress of about 1 GPa, and aged them: it put a vacancy (neutral, and +2) or a proton at each O, or a hydride beside each metal atom, relaxed, undid that and relaxed again, and kept any form that was over 0.04 eV lower with no O–O or metal–metal bond. A wider search can still find lower ones. A sputtered or ALD film isn't made so, and its structure may differ.", "known_errors": "Against PySCF's r²SCAN with all electrons in 11 small molecules, the gradients at In, Ga and Zn were on average 10 to 12% too small with the usual potentials, and 2 to 4% with semicore ones, which free the next s and p shells. With either they were about 4% too small at O, and 3% too large at H. In four cells of amorphous InGaZnO₄, semicore potentials raised In's by 10%, Ga's by 9% and Zn's by 4%. No value here is corrected for that. In five defects' cells with the usual potentials, a cutoff of 600 eV or four k-points moved an element's in r²SCAN by under 1% on average. No larger cell was tried, and no second code has repeated a film.", "lab_check": "Against seven measured couplings of Zn, Ga and O in crystalline oxides and hydroxides, r²SCAN's median miss was 20%, which misses our bar of 15%, LAK's 20% and HSE06's 18%. r²SCAN's were 20 to 26% too small at three Ga, 43% at the one Zn, and up to 17% too large at three O. With semicore potentials, which we tried afterwards, its median miss was 18%. We found none at In or H, or in a film.", "series": "Quadrupole couplings: single H atoms in oxygen vacancies in amorphous InGaZnO₄ (cooled at 270 K/ps)", "cell": {"name": "cell 3, site 101", "atoms_with_no_defect": "In24 Ga24 Zn24 O96", "side_Å": 13.01, "film's_density_g/cm³": 5.75}, "charge": "+1", "hydrogen_is": "H on metal", "metals_about_the_vacant_site_in_the_perfect_film": "In2Ga", "atoms_within_4_Å_of_the_defect_or_described_below,_by_their_numbers_in_this_cell,_xyz_in_Å": "the vacant site: 0.41 -0.54 0.37; H 167: 0.00 0.00 0.00; Ga 46: -0.67 -0.90 1.40; O 113: 1.23 -0.79 2.06; In 19: 1.42 1.28 -0.31; O 124: -2.27 -1.26 0.48; In 9: 1.70 -2.69 1.28; O 98: -0.46 -2.85 1.44; O 106: 0.95 2.24 1.52; O 112: 2.30 -2.62 -0.68; O 160: -1.22 0.23 2.80; O 116: 0.57 2.39 -1.85; O 80: 3.23 0.33 -0.69; Ga 35: -0.28 1.87 2.85; Ga 33: 1.98 0.17 3.52; Ga 34: -3.56 -0.64 -0.65; Zn 56: -2.29 -3.22 0.60; Zn 48: 3.87 -1.50 -1.02; O 102: -3.55 1.19 -1.12", "nuclei": [{"nucleus": "²H of atom 167", "is": "an H on metal", "neighbours_(and_how_many_O_each_metal_has)": "Ga at 1.79 Å (4 O), In at 1.94 Å (4 O); nearest O at 2.53 and 2.64 Å", "C_Q_MHz": {"r²SCAN": 0.056, "LAK": 0.059, "HSE06": 0.059}, "η": {"r²SCAN": 0.19, "LAK": 0.18, "HSE06": 0.18}}, {"nucleus": "¹⁷O of atom 80", "is": "the most changed O within 4 Å", "neighbours_(and_how_many_O_each_metal_has)": "Zn at 1.96 Å (4 O), Zn at 1.99 Å (5 O), In at 2.08 Å (4 O), Zn at 2.16 Å (4 O)", "from_the_defect_Å": 3.14, "in_the_perfect_film": "Zn at 1.91 Å (4 O), Zn at 1.92 Å (5 O), In at 2.03 Å (5 O)", "moved_from_there_Å": 0.37, "in_the_perfect_film_in_r²SCAN": {"C_Q_MHz": 4.64, "η": 0.66}, "C_Q_MHz": {"r²SCAN": -3.25, "LAK": -2.97, "HSE06": -3.49}, "η": {"r²SCAN": 0.65, "LAK": 0.57, "HSE06": 0.66}}, {"nucleus": "⁷¹Ga of atom 46", "is": "the nearest metal to an H on metal", "neighbours": "O at 1.88, 1.88, 1.97 and 2.02 Å; H at 1.79 Å; nearest metal Zn at 2.94 Å", "from_the_defect_Å": 1.53, "in_the_perfect_film": "O at 1.81, 1.82, 1.84 and 1.94 Å; nearest metal Zn at 2.82 Å", "moved_from_there_Å": 0.41, "in_the_perfect_film_in_r²SCAN": {"C_Q_MHz": 22.7, "η": 0.37}, "C_Q_MHz": {"r²SCAN": 14.7, "LAK": 14.7, "HSE06": 15.7}, "η": {"r²SCAN": 0.85, "LAK": 0.85, "HSE06": 0.83}}], "other_atoms_within_4_Å": {"columns": "the atom (and its neighbours), its distance from the defect in Å, C_Q in MHz in the perfect film in r²SCAN, the same here in r²SCAN, LAK and HSE06, and η here in r²SCAN", "rows": ["O 113 (InGa2) 1.90 -4.11 5.37 4.98 5.58 0.70", "In 19 (4 O and 1 H, was 5 O) 1.94 235 -120 -120 -129 0.83", "O 124 (Ga2Zn) 2.64 5.35 5.59 5.22 5.79 0.64", "In 9 (5 O) 2.67 -234 172 170 180 0.81", "O 98 (In2GaZn) 2.69 3.76 4.27 3.86 4.54 0.53", "O 106 (InGa2) 2.87 5.82 5.67 5.29 5.90 0.56", "O 112 (InGaZn) 3.00 6.01 5.71 5.19 5.96 0.53", "O 160 (Ga3) 3.02 6.61 6.98 6.58 7.17 0.31", "O 116 (In2Zn) 3.08 5.39 5.49 5.11 5.67 0.62", "Ga 35 (4 O) 3.42 13.5 11.6 11.5 11.8 0.35", "Ga 33 (4 O) 3.59 23.7 -11.1 -11.1 -11.5 0.53", "Ga 34 (4 O) 3.68 -17.1 -14.6 -14.6 -15.2 0.98", "Zn 56 (4 O) 3.81 -21.2 -21.6 -21.9 -22.6 0.33", "Zn 48 (4 O) 3.85 10.1 12.7 13.0 13.1 0.97", "O 102 (InGa2) 3.91 4.10 4.14 3.73 4.36 0.16"]}, "run_times": ["r²SCAN ground state, with core levels and field gradients, in VASP, 2 runs (168 atoms): 626 to 657 s each on 16 vCPUs (AMD EPYC, Intel Xeon).", "LAK ground state, with core levels and field gradients, in VASP (168 atoms): 657 s on 16 vCPUs (Intel Xeon).", "HSE06 ground state, with core levels and field gradients, in VASP (168 atoms): 2,569 s on 16 vCPUs (Intel Xeon)."]}